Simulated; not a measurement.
{"material": "YPb₃ on Ge(110)", "family": "metallic compounds on silicon and germanium", "design": {"semiconductor": "Ge", "face": "(110)", "contact": "YPb3"}, "name": "YPb₃ on Ge(110)", "semiconductor": "Ge", "semiconductor_face": "(110)", "contact": "YPb3", "contact_structure": "relaxed from COD 1522335", "contact_space_group": "Pm-3m", "spin": "none, so any magnetic order is left out", "terminating_element": null, "segregated_element": null, "method": "Periodic cells of alternating semiconductor and contact, each with two interfaces and its own orientation of the contact, which takes the strain. The learned potential PET-MAD chose each cell's endings and arrangement. Our DFT code then relaxed all but the semiconductor's middle in r²SCAN (PAW, 480 eV). A barrier joins r²SCAN's Fermi level to the bulk's HSE06 band edges through the electrostatic potential in that middle, with spin–orbit coupling in the valence edge. It and the interface energy are means of the cell's two interfaces. The interface energy is against the bulk semiconductor and the strained contact, whose strain energy is the learned potential's, at the chemical potentials given, which are in the middle of any range that is left free, and against the pure element for any added atoms. That with no reservoir has each cell at the potentials that favour it least, of those that the two crystals allow. A relaxation has settled once its forces are under 0.12 eV/Å and the next step promises under 0.03 eV, or once they are under 0.35 eV/Å and two steps have gained under 0.03 eV.", "check_against_measurements": {"summary": "This method failed its comparison with measurements on such contacts. Against published barriers of 12 compound contacts on Si and Ge, half of them sputtered nitrides and most with one reading, it was 0.30 eV off (root mean square). The difference between two contacts was 0.36 eV off, which is worse than the 0.26 eV of predicting none, and had the right sign in only 7 of 18 pairs that differ by 0.2 eV or more. Three of the nitrides, including the worst miss, had an amorphous layer at the interface, which the calculation lacks, but it fails without them too. SiGe and interface energies are unchecked. So these values are this method's, and aren't known to be a real contact's.", "properties": {}}, "known_limit": "In the comparison with measurements, six of the seven contacts on Ge whose electron barriers were calculated under 0.35 eV measure 0.49 to 0.60 eV. So a low calculated electron barrier on Ge, or a high one for holes, is probably not a real contact's.", "notes": ["every interface is clean and at 0 K; the search lets the outer 3 to 4 Å of each crystal mix, which for a reactive metal can take up most or all of the contact, as that may be only 11 Å thick", "the search is short and can miss the lowest arrangement, and the barriers have no image lowering or band bending", "the k-mesh is shifted to leave out the zone's centre, so states at a band's very edge aren't sampled; a negative barrier means that the Fermi level lies in the band, and its size is rough", "VASP supplied the band edges' small steps from the k-mesh to the true extrema, and the spin–orbit shift"], "caution": "Some of these results are doubtful; see the notes after them.", "electron_barrier_eV": 0.58, "hole_barrier_eV": 0.07, "hse06_band_gap_eV": 0.65, "interface_energy_J_per_m2": 0.03, "interface_energy_with_no_reservoir_J_per_m2": 0.55, "values_are": "means over the cells", "cells_without_a_result": 0, "barrier_standard_error_eV": 0.25, "barrier_standard_error_is": "from the difference between a cell's two interfaces", "chemical_potentials_against_the_elements_eV": {"Ge": 0.0, "Y": -0.75, "Pb": -0.25}, "cells": [{"contact_face": "(110)", "contact_strains_percent": [1.1, 1.1], "area_angstrom2": 68.3, "formula": "Ge84Pb24Y14", "electron_barrier_eV": 0.58, "hole_barrier_eV": 0.07, "interface_energy_J_per_m2": 0.03, "rough_electron_barriers_at_the_semiconductors_upper_and_lower_faces_from_the_field_in_its_middle_eV": [0.83, 0.33], "k_mesh": [4, 4, 1], "largest_force_eV_per_angstrom": 0.127, "relaxation_settled": true, "thickest_mixed_layer_angstrom": 2.5, "contact_atoms": 38, "contact_atoms_over_3.6_angstrom_from_the_semiconductors": 24, "structure_from_the_learned_potential": {"lattice_angstrom": [[4.013, 5.676, 0.0], [-8.027, 5.676, 0.0], [1.563, 0.295, 44.547]], "species": ["Pb", "Pb", "Pb", "Pb", "Y", "Y", "Pb", "Y", "Y", "Ge", "Ge", "Ge", "Ge", "Ge", "Ge", "Ge", "Ge", "Ge", "Ge", "Ge", "Ge", "Ge", "Ge", "Ge", "Ge", "Ge", "Ge", "Ge", "Ge", "Ge", "Ge", "Ge", "Ge", "Ge", "Ge", "Ge", "Ge", "Ge", "Ge", "Ge", "Ge", "Ge", "Ge", "Ge", "Ge", "Ge", "Ge", "Ge", "Ge", "Ge", "Ge", "Ge", "Ge", "Ge", "Ge", "Ge", "Ge", "Ge", "Ge", "Ge", "Ge", "Ge", "Ge", "Ge", "Ge", "Ge", "Ge", "Ge", "Ge", "Ge", "Ge", "Ge", "Ge", "Ge", "Ge", "Ge", "Ge", "Ge", "Ge", "Ge", "Ge", "Ge", "Ge", "Ge", "Ge", "Ge", "Ge", "Ge", "Ge", "Ge", "Ge", "Y", "Y", "Ge", "Pb", "Y", "Y", "Ge", "Pb", "Pb", "Pb", "Pb", "Y", "Pb", "Y", "Pb", "Pb", "Pb", "Pb", "Pb", "Y", "Pb", "Y", "Pb", "Pb", "Pb", "Pb", "Pb", "Y", "Pb", "Y", "Pb"], "cartesian_positions_angstrom": [[-2.334, 2.968, -18.454], [-0.42, 5.829, -18.283], [-6.23, 5.764, -17.928], [-4.164, 8.514, -17.952], [2.406, 5.938, -16.668], [-0.976, 8.674, -16.729], [1.105, 2.804, -16.281], [-1.601, 4.335, -15.762], [-4.082, 8.647, -14.707], [-4.083, 5.336, -14.422], [-1.858, 7.071, -14.298], [-2.012, 1.815, -14.158], [0.263, 5.735, -14.164], [-6.123, 6.846, -14.086], [3.792, 5.733, -14.041], [-4.045, 4.303, -12.148], [-1.988, 8.438, -12.135], [0.082, 4.328, -12.096], [-6.028, 8.439, -12.069], [-1.985, 2.97, -12.018], [-4.041, 9.929, -11.993], [-2.02, 7.072, -10.076], [-4.027, 5.648, -10.077], [-1.996, 1.462, -10.056], [0.026, 5.696, -10.053], [-6.009, 7.08, -10.026], [-4.017, 11.361, -10.002], [-2.004, 8.493, -8.053], [-4.016, 4.254, -8.043], [1.998, 2.838, -8.027], [0.006, 4.276, -8.038], [-1.996, 2.848, -8.027], [-4.012, 9.915, -8.015], [-2.007, 7.095, -6.02], [-6.02, 7.095, -6.02], [2.007, 7.095, -6.02], [-4.013, 5.676, -6.02], [-8.027, 5.676, -6.02], [0.0, 5.676, -6.02], [-4.013, 4.257, -4.013], [-4.013, 9.932, -4.013], [0.0, 4.257, -4.013], [-2.007, 8.514, -4.013], [-6.02, 8.514, -4.013], [-2.007, 2.838, -4.013], [-2.007, 7.095, -2.007], [-6.02, 7.095, -2.007], [2.007, 7.095, -2.007], [-4.013, 5.676, -2.007], [-8.027, 5.676, -2.007], [0.0, 5.676, -2.007], [-4.013, 4.257, 0.0], [-4.013, 9.932, 0.0], [0.0, 4.257, 0.0], [-2.007, 8.514, 0.0], [-6.02, 8.514, 0.0], [-2.007, 2.838, 0.0], [-2.007, 7.095, 2.007], [-6.02, 7.095, 2.007], [2.007, 7.095, 2.007], [-4.013, 5.676, 2.007], [-8.027, 5.676, 2.007], [0.0, 5.676, 2.007], [-4.013, 4.257, 4.013], [-4.013, 9.932, 4.013], [0.0, 4.257, 4.013], [-2.007, 8.514, 4.013], [-6.02, 8.514, 4.013], [-2.007, 2.838, 4.013], [-2.007, 7.095, 6.02], [-6.02, 7.095, 6.02], [2.007, 7.095, 6.02], [-4.013, 5.676, 6.02], [-8.027, 5.676, 6.02], [0.0, 5.676, 6.02], [-4.016, 4.221, 7.993], [-4.019, 9.936, 8.044], [-2.024, 8.5, 8.031], [0.009, 4.283, 8.046], [-1.978, 2.82, 8.043], [-6.025, 8.498, 8.076], [-4.064, 5.725, 9.936], [-1.949, 7.036, 10.017], [1.966, 7.021, 10.032], [-3.984, 11.327, 10.073], [-0.013, 5.514, 10.174], [-6.096, 7.242, 10.225], [-3.885, 4.262, 11.927], [-1.783, 2.822, 12.018], [-1.891, 8.527, 12.017], [-3.882, 10.081, 12.21], [1.058, 3.841, 12.344], [-4.359, 7.104, 12.709], [1.381, 6.52, 13.426], [-1.393, 6.31, 14.063], [-3.379, 3.476, 14.635], [4.04, 5.834, 14.732], [-5.924, 8.431, 14.88], [-0.528, 3.32, 16.102], [-2.619, 8.789, 15.982], [-4.736, 6.066, 16.05], [1.234, 6.135, 16.374], [-1.75, 6.193, 17.825], [-3.656, 3.265, 17.925], [-5.654, 8.782, 17.795], [-7.733, 5.979, 17.979], [-0.624, 3.243, 19.498], [1.367, 6.07, 19.68], [-4.66, 6.109, 19.606], [-2.672, 8.906, 19.556], [-3.703, 3.304, 21.241], [-1.644, 6.064, 21.257], [-7.566, 5.987, 21.347], [-5.681, 8.901, 21.327], [1.363, 6.027, 23.012], [-0.654, 3.185, 22.905], [-2.736, 8.866, 22.988], [-4.702, 6.12, 23.085], [-1.769, 6.113, 24.65], [-3.74, 3.241, 24.542], [-5.725, 8.84, 24.96], [-7.639, 5.924, 24.704]]}, "structure_relaxed_in_r2scan": {"lattice_angstrom": [[4.013, 5.676, 0.0], [-8.027, 5.676, 0.0], [1.589, 0.29, 44.596]], "species": ["Pb", "Pb", "Pb", "Pb", "Y", "Y", "Pb", "Y", "Y", "Ge", "Ge", "Ge", "Ge", "Ge", "Ge", "Ge", "Ge", "Ge", "Ge", "Ge", "Ge", "Ge", "Ge", "Ge", "Ge", "Ge", "Ge", "Ge", "Ge", "Ge", "Ge", "Ge", "Ge", "Ge", "Ge", "Ge", "Ge", "Ge", "Ge", "Ge", "Ge", "Ge", "Ge", "Ge", "Ge", "Ge", "Ge", "Ge", "Ge", "Ge", "Ge", "Ge", "Ge", "Ge", "Ge", "Ge", "Ge", "Ge", "Ge", "Ge", "Ge", "Ge", "Ge", "Ge", "Ge", "Ge", "Ge", "Ge", "Ge", "Ge", "Ge", "Ge", "Ge", "Ge", "Ge", "Ge", "Ge", "Ge", "Ge", "Ge", "Ge", "Ge", "Ge", "Ge", "Ge", "Ge", "Ge", "Ge", "Ge", "Ge", "Ge", "Y", "Y", "Ge", "Pb", "Y", "Y", "Ge", "Pb", "Pb", "Pb", "Pb", "Y", "Pb", "Y", "Pb", "Pb", "Pb", "Pb", "Pb", "Y", "Pb", "Y", "Pb", "Pb", "Pb", "Pb", "Pb", "Y", "Pb", "Y", "Pb"], "cartesian_positions_angstrom": [[-2.372, 2.972, -18.357], [-0.418, 5.854, -18.216], [-6.18, 5.878, -17.982], [-4.186, 8.56, -18.014], [2.478, 5.932, -16.643], [-1.086, 8.763, -16.719], [1.076, 2.821, -16.256], [-1.61, 4.321, -15.656], [-4.122, 8.622, -14.708], [-4.061, 5.324, -14.354], [-1.846, 7.104, -14.243], [-1.978, 1.758, -14.108], [0.253, 5.742, -14.121], [-6.102, 6.828, -14.041], [3.825, 5.69, -14.029], [-4.044, 4.288, -12.1], [-1.998, 8.45, -12.096], [0.066, 4.32, -12.071], [-6.036, 8.436, -12.046], [-1.99, 2.941, -11.984], [-4.042, 9.926, -11.977], [-2.02, 7.072, -10.056], [-4.029, 5.655, -10.053], [-1.993, 1.446, -10.029], [0.026, 5.69, -10.038], [-6.011, 7.087, -10.006], [-4.013, 11.363, -9.983], [-2.007, 8.493, -8.043], [-4.016, 4.254, -8.035], [1.998, 2.841, -8.015], [0.005, 4.276, -8.03], [-1.998, 2.846, -8.019], [-4.011, 9.916, -8.009], [-2.007, 7.095, -6.02], [-6.02, 7.095, -6.02], [2.007, 7.095, -6.02], [-4.013, 5.676, -6.02], [-8.027, 5.676, -6.02], [0.0, 5.676, -6.02], [-4.013, 4.257, -4.013], [-4.013, 9.932, -4.013], [0.0, 4.257, -4.013], [-2.007, 8.514, -4.013], [-6.02, 8.514, -4.013], [-2.007, 2.838, -4.013], [-2.007, 7.095, -2.007], [-6.02, 7.095, -2.007], [2.007, 7.095, -2.007], [-4.013, 5.676, -2.007], [-8.027, 5.676, -2.007], [0.0, 5.676, -2.007], [-4.013, 4.257, 0.0], [-4.013, 9.932, 0.0], [0.0, 4.257, 0.0], [-2.007, 8.514, 0.0], [-6.02, 8.514, 0.0], [-2.007, 2.838, 0.0], [-2.007, 7.095, 2.007], [-6.02, 7.095, 2.007], [2.007, 7.095, 2.007], [-4.013, 5.676, 2.007], [-8.027, 5.676, 2.007], [0.0, 5.676, 2.007], [-4.013, 4.257, 4.013], [-4.013, 9.932, 4.013], [0.0, 4.257, 4.013], [-2.007, 8.514, 4.013], [-6.02, 8.514, 4.013], [-2.007, 2.838, 4.013], [-2.007, 7.095, 6.02], [-6.02, 7.095, 6.02], [2.007, 7.095, 6.02], [-4.013, 5.676, 6.02], [-8.027, 5.676, 6.02], [0.0, 5.676, 6.02], [-4.012, 4.212, 7.985], [-4.027, 9.931, 8.025], [-2.029, 8.508, 8.018], [0.011, 4.276, 8.03], [-1.973, 2.822, 8.038], [-6.024, 8.494, 8.055], [-4.064, 5.718, 9.927], [-1.956, 7.047, 10.0], [1.961, 7.01, 10.013], [-3.987, 11.316, 10.041], [-0.03, 5.518, 10.15], [-6.115, 7.231, 10.197], [-3.876, 4.262, 11.928], [-1.781, 2.802, 12.006], [-1.89, 8.523, 12.0], [-3.907, 10.031, 12.156], [1.041, 3.854, 12.298], [-4.427, 7.099, 12.65], [1.34, 6.536, 13.411], [-1.41, 6.363, 13.95], [-3.342, 3.539, 14.593], [3.983, 5.783, 14.639], [-6.054, 8.33, 14.817], [-0.514, 3.373, 16.14], [-2.529, 8.82, 16.047], [-4.681, 6.113, 16.04], [1.296, 6.247, 16.341], [-1.712, 6.131, 17.863], [-3.674, 3.262, 17.954], [-5.601, 8.89, 17.709], [-7.678, 6.037, 17.948], [-0.602, 3.243, 19.506], [1.377, 6.035, 19.664], [-4.669, 6.139, 19.612], [-2.645, 8.936, 19.584], [-3.663, 3.188, 21.31], [-1.672, 6.071, 21.289], [-7.595, 6.089, 21.386], [-5.659, 8.926, 21.352], [1.343, 6.048, 23.039], [-0.668, 3.231, 22.982], [-2.723, 8.894, 23.006], [-4.685, 6.09, 23.084], [-1.745, 6.094, 24.722], [-3.744, 3.258, 24.598], [-5.717, 8.978, 24.961], [-7.606, 6.039, 24.737]]}}], "notes_on_the_results": {"notes": ["at hole barriers under 0.02 eV the Fermi level is inside r²SCAN's own valence band, whose holes may hold the barrier up", "in its cell the two crystals have mixed, so the interface isn't abrupt: the barrier there is that of the mixed layer found, and not of the contact's own crystal and face, and the interface energy includes the heat of that reaction, as far as this thin cell and short search let it go", "the search could add or remove atoms at the chemical potentials given, as if from a reservoir, and the interface energy includes what that gained; had the two crystals been their only source, with pure elements left over, the same cells would give 0.55 J/m², or less if those elements reacted in turn"]}, "run_times": ["structure search with the learned potential PET-MAD (122 atoms): 326 s on 16 vCPUs (Intel Xeon).", "r²SCAN relaxation in our DFT code (122 atoms): 294 s on 16 vCPUs (Intel Xeon).", "r²SCAN single point in our DFT code (122 atoms): 389 s on 60 vCPUs (Intel Xeon)."]}